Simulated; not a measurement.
{"material": "amorphous Hf₀.₇Ta₀.₃O₁.₈₄N₀.₂ on GaN", "family": "amorphous insulators on GaN and silicon carbide", "design": {"channel": "GaN", "host": "Hf", "guest": "Ta", "share": 0.3, "nitrogen": 0.1}, "what": "one cell of amorphous Hf₀.₇Ta₀.₃O₁.₈₄N₀.₂", "formula": "Hf23Ta10N6O62", "method": "Quenched from the melt with the learned potential PET-MAD, which also gave the vibrations, and relaxed with its cell in r²SCAN (our DFT code). The gap with vibrations is from one snapshot, so its difference from the gap at rest is noisy. A gap is at Γ. It passes over one filled level for every 20 anions, and up to as many empty ones that are spread over fewer than ten atoms. The optical permittivity is from r²SCAN in VASP.", "check_against_measurements": {"summary": "Barriers for holes were compared with 18 photoemission values from three groups, mostly of simple oxides on GaN. A change of insulator within one group's values was 0.63 eV off, against 1.03 eV for predicting no change, but among the metal oxides alone it was hardly better than predicting no change. Barriers for electrons failed the same check (1.6 eV off, no better than no change), and oxynitrides, the interface's own dipole and the other properties are unchecked.", "properties": {"barrier for holes": {"bar": "missed, with an error in a change of 0.63 eV, where 0.5 was allowed and predicting no change gives 1.03", "least_change_taken_as_resolved": "0.65 eV"}}, "failed": {"barrier for electrons": "an error in a change of 1.63 eV, against a bar of 0.50 and 1.60 for predicting no change"}}, "known_limit": "Against 12 measured cases on GaN and SiC, ten of this method's conduction edges were within about 0.8 eV, as often high as low. MgO's was about 3 eV too low, and that of an oxide of Al and Ti 1.5 eV too high. So a change in the barrier for electrons between insulators was no better than predicting none.", "caveats": ["By our own rule, a cell is partly crystallised if its cations' strongest Bragg peak is over half a perfect crystal's. Glassy ones have 0.15 to 0.4 of it, and some lie between.", "The hybrid's gaps of these glasses can miss those of real films by about 2 eV either way. Silica's is 9.9 eV against a measured 8.9 (Afanas'ev and Stesmans, 2000), and MgO's barriers on GaN are 2.3 eV for holes and 0.1 for electrons, against a measured 1.2 and 2.8 (Supardan and colleagues, 2019)."], "quench_ps": 13.8, "partly_crystallised": false, "density_g_cm3": 8.325, "optical_permittivity_zz": 4.156, "gap_ev": {"r2scan": 3.892, "hse06": 4.865, "dielectric_dependent_pbe0": 5.544, "dielectric_dependent_pbe0_with_vibrations": 5.39}, "cations": {"Hf": {"anions_around": 6.261, "median_bond_angstrom": 2.112}, "Ta": {"anions_around": 5.6, "median_bond_angstrom": 1.99}}, "largest_force_left_ev_angstrom": 0.036, "structure_from_learned_potential": {"lattice_angstrom": [[11.174, 0.0, 0.0], [0.0, 11.174, 0.0], [0.0, 0.0, 11.174]], "sites_fractional": [["O", 0.7329, 0.8742, 0.4224], ["O", 0.2673, 0.189, 0.1441], ["O", 0.8549, 0.4923, 0.132], ["O", 0.6332, 0.8924, 0.7711], ["Ta", 0.497, 0.2006, 0.6416], ["O", 0.1313, 0.5369, 0.0891], ["O", 0.8585, 0.0165, 0.6482], ["O", 0.4392, 0.0704, 0.018], ["N", 0.832, 0.9575, 0.9146], ["Hf", 0.774, 0.5694, 0.9774], ["Hf", 0.1904, 0.9536, 0.7659], ["O", 0.0255, 0.7938, 0.4494], ["O", 0.8409, 0.706, 0.246], ["Hf", 0.8381, 0.1843, 0.5723], ["O", 0.5118, 0.736, 0.9033], ["O", 0.3393, 0.7078, 0.2256], ["Hf", 0.6291, 0.0244, 0.4292], ["O", 0.4952, 0.904, 0.4097], ["O", 0.6261, 0.0619, 0.247], ["O", 0.9224, 0.6891, 0.0117], ["Ta", 0.1658, 0.2299, 0.8693], ["O", 0.0441, 0.2643, 0.9747], ["O", 0.104, 0.117, 0.7469], ["Hf", 0.4897, 0.9275, 0.8903], ["O", 0.7964, 0.2058, 0.7591], ["Hf", 0.1121, 0.5025, 0.4379], ["Hf", 0.3662, 0.4545, 0.5792], ["O", 0.6222, 0.5143, 0.869], ["O", 0.0063, 0.2633, 0.223], ["O", 0.3754, 0.6019, 0.0339], ["Ta", 0.9135, 0.8121, 0.8881], ["N", 0.6243, 0.575, 0.0919], ["O", 0.3784, 0.412, 0.1402], ["Ta", 0.6433, 0.464, 0.5044], ["Hf", 0.2765, 0.0097, 0.0832], ["O", 0.6873, 0.4138, 0.3333], ["Hf", 0.7216, 0.3784, 0.765], ["Hf", 0.5805, 0.7433, 0.4393], ["Ta", 0.0879, 0.1258, 0.2695], ["O", 0.0117, 0.5667, 0.5808], ["O", 0.9693, 0.5105, 0.332], ["Hf", 0.4887, 0.7435, 0.0988], ["N", 0.5645, 0.2904, 0.7793], ["O", 0.7167, 0.6212, 0.4367], ["Ta", 0.2744, 0.5486, 0.1709], ["Hf", 0.3382, 0.7289, 0.6329], ["Hf", 0.9963, 0.6207, 0.1918], ["Hf", 0.3316, 0.0082, 0.441], ["O", 0.496, 0.5669, 0.4735], ["O", 0.9996, 0.2271, 0.5266], ["O", 0.248, 0.4275, 0.3082], ["O", 0.3507, 0.8653, 0.767], ["O", 0.8388, 0.9438, 0.1707], ["O", 0.3603, 0.8599, 0.0323], ["O", 0.2889, 0.8292, 0.4778], ["O", 0.1565, 0.6183, 0.2988], ["N", 0.232, 0.1709, 0.3797], ["O", 0.0999, 0.0359, 0.132], ["O", 0.4896, 0.256, 0.2858], ["O", 0.9913, 0.0241, 0.3583], ["Hf", 0.7182, 0.5799, 0.2557], ["Hf", 0.7167, 0.0233, 0.0788], ["O", 0.5792, 0.7106, 0.2629], ["O", 0.7642, 0.701, 0.8529], ["Ta", 0.4853, 0.2046, 0.9146], ["O", 0.521, 0.757, 0.6137], ["O", 0.468, 0.1134, 0.4841], ["O", 0.7681, 0.3568, 0.5842], ["O", 0.9101, 0.7817, 0.712], ["O", 0.6476, 0.0949, 0.6116], ["O", 0.0706, 0.8647, 0.8714], ["O", 0.3295, 0.2799, 0.9117], ["O", 0.6333, 0.0846, 0.9105], ["O", 0.5561, 0.3061, 0.0317], ["O", 0.3389, 0.2636, 0.6501], ["O", 0.204, 0.3783, 0.5235], ["O", 0.2728, 0.9513, 0.2707], ["O", 0.2262, 0.0543, 0.9145], ["O", 0.3961, 0.5737, 0.7099], ["Hf", 0.6698, 0.2402, 0.2585], ["Hf", 0.6065, 0.6865, 0.7645], ["O", 0.4469, 0.0858, 0.7759], ["O", 0.0498, 0.7997, 0.2224], ["O", 0.1598, 0.7802, 0.6754], ["N", 0.7743, 0.2081, 0.1135], ["Hf", 0.503, 0.4757, 0.0049], ["O", 0.5965, 0.8856, 0.0517], ["Hf", 0.908, 0.3179, 0.0776], ["Hf", 0.8967, 0.8709, 0.3135], ["Ta", 0.3288, 0.2784, 0.2675], ["Hf", 0.1636, 0.2119, 0.5913], ["N", 0.5211, 0.3506, 0.5406], ["O", 0.6714, 0.54, 0.6603], ["O", 0.2333, 0.0319, 0.5909], ["O", 0.7485, 0.1722, 0.409], ["Hf", 0.2036, 0.791, 0.3229], ["O", 0.1401, 0.332, 0.7461], ["O", 0.2536, 0.6005, 0.5231], ["Ta", 0.0199, 0.7284, 0.6017], ["Ta", 0.7479, 0.0271, 0.7759], ["O", 0.8315, 0.4122, 0.9118]]}, "structure_after_r2scan": {"lattice_angstrom": [[11.121, -0.007, 0.022], [-0.007, 11.185, 0.143], [0.022, 0.143, 11.213]], "sites_fractional": [["O", 0.7328, 0.8749, 0.4236], ["O", 0.2663, 0.184, 0.1498], ["O", 0.8541, 0.4918, 0.133], ["O", 0.6347, 0.895, 0.7717], ["Ta", 0.4972, 0.2005, 0.6399], ["O", 0.1281, 0.5381, 0.0903], ["O", 0.8598, 0.0201, 0.6487], ["O", 0.441, 0.0701, 0.0183], ["N", 0.835, 0.9561, 0.9135], ["Hf", 0.7741, 0.5681, 0.9777], ["Hf", 0.1949, 0.9518, 0.7663], ["O", 0.0303, 0.7918, 0.4515], ["O", 0.8394, 0.7079, 0.2474], ["Hf", 0.8377, 0.1886, 0.5729], ["O", 0.5152, 0.7353, 0.9042], ["O", 0.3374, 0.7061, 0.227], ["Hf", 0.6306, 0.0251, 0.4312], ["O", 0.4961, 0.907, 0.403], ["O", 0.629, 0.066, 0.2485], ["O", 0.9219, 0.6891, 0.0138], ["Ta", 0.1642, 0.2277, 0.8642], ["O", 0.0427, 0.2617, 0.9702], ["O", 0.1057, 0.1143, 0.7437], ["Hf", 0.4911, 0.9285, 0.8895], ["O", 0.7995, 0.208, 0.7595], ["Hf", 0.1047, 0.5007, 0.4407], ["Hf", 0.3612, 0.4544, 0.578], ["O", 0.6233, 0.516, 0.8702], ["O", 0.0124, 0.2609, 0.2191], ["O", 0.3739, 0.6046, 0.0361], ["Ta", 0.9166, 0.8109, 0.8873], ["N", 0.623, 0.5736, 0.0928], ["O", 0.3727, 0.4105, 0.1366], ["Ta", 0.6423, 0.4667, 0.5072], ["Hf", 0.2762, 0.0087, 0.0813], ["O", 0.6836, 0.4146, 0.3371], ["Hf", 0.7219, 0.3795, 0.7664], ["Hf", 0.5782, 0.7451, 0.4367], ["Ta", 0.0947, 0.1222, 0.2625], ["O", 0.0077, 0.5625, 0.584], ["O", 0.9617, 0.5106, 0.3338], ["Hf", 0.4887, 0.7429, 0.0999], ["N", 0.5656, 0.2903, 0.7772], ["O", 0.7129, 0.6213, 0.4359], ["Ta", 0.2707, 0.5487, 0.1722], ["Hf", 0.3388, 0.7271, 0.6351], ["Hf", 0.9941, 0.6224, 0.1924], ["Hf", 0.3318, 0.0067, 0.4404], ["O", 0.4906, 0.5703, 0.4755], ["O", 0.9991, 0.2321, 0.5245], ["O", 0.2501, 0.4283, 0.3104], ["O", 0.3558, 0.8637, 0.7667], ["O", 0.8384, 0.9462, 0.1708], ["O", 0.3602, 0.8596, 0.0326], ["O", 0.2939, 0.8264, 0.4783], ["O", 0.1526, 0.616, 0.2993], ["N", 0.2332, 0.1707, 0.3826], ["O", 0.0983, 0.0349, 0.1246], ["O", 0.4903, 0.256, 0.2863], ["O", 0.9951, 0.0224, 0.3544], ["Hf", 0.7179, 0.5794, 0.2563], ["Hf", 0.7139, 0.0259, 0.0811], ["O", 0.5778, 0.7095, 0.2625], ["O", 0.7683, 0.7014, 0.8513], ["Ta", 0.4854, 0.2068, 0.9147], ["O", 0.5228, 0.7574, 0.6134], ["O", 0.4686, 0.1094, 0.4884], ["O", 0.766, 0.3596, 0.5847], ["O", 0.9173, 0.7823, 0.7108], ["O", 0.6492, 0.0987, 0.6119], ["O", 0.0744, 0.8628, 0.8733], ["O", 0.3281, 0.2784, 0.9081], ["O", 0.6356, 0.0859, 0.9111], ["O", 0.5541, 0.3088, 0.0279], ["O", 0.3364, 0.2599, 0.649], ["O", 0.202, 0.3773, 0.5218], ["O", 0.2649, 0.9521, 0.272], ["O", 0.2295, 0.0521, 0.9116], ["O", 0.3889, 0.5686, 0.7095], ["Hf", 0.6728, 0.2435, 0.2593], ["Hf", 0.6099, 0.6901, 0.7652], ["O", 0.4475, 0.0866, 0.7773], ["O", 0.05, 0.7997, 0.2246], ["O", 0.1642, 0.7768, 0.6813], ["N", 0.7748, 0.2117, 0.1129], ["Hf", 0.5005, 0.4795, 0.0046], ["O", 0.5965, 0.886, 0.0531], ["Hf", 0.9104, 0.3199, 0.0751], ["Hf", 0.8982, 0.871, 0.3123], ["Ta", 0.3293, 0.2793, 0.2679], ["Hf", 0.1638, 0.2083, 0.5864], ["N", 0.5172, 0.3523, 0.5404], ["O", 0.6698, 0.5413, 0.6614], ["O", 0.2345, 0.0269, 0.5899], ["O", 0.7505, 0.1731, 0.4096], ["Hf", 0.2037, 0.7868, 0.3273], ["O", 0.1364, 0.331, 0.7415], ["O", 0.2438, 0.6031, 0.5232], ["Ta", 0.0265, 0.7235, 0.604], ["Ta", 0.7512, 0.0299, 0.7782], ["O", 0.8327, 0.4132, 0.9125]]}, "run_times": ["r²SCAN and HSE06 on the channel's crystal in our DFT code (4 atoms): 11 s on 16 vCPUs (Intel Xeon).", "melt, quench and vibrations of the glass with PET-MAD, 6 runs (101 atoms): 1,751 to 3,455 s each on 4 vCPUs (AMD EPYC).", "r²SCAN relaxation of the glass in our DFT code, 6 runs (101 atoms): 184 to 347 s each on 16 vCPUs (Intel Xeon).", "levels of the glass in our DFT code, once with HSE06 and twice with dielectric-dependent PBE0, 6 runs (101 atoms): 477 to 1,176 s each on 16 vCPUs (Intel Xeon).", "melt and quench of the insulator on the channel with PET-MAD, 10 runs (280 atoms): 1,127 to 1,305 s each on 16 vCPUs (AMD EPYC).", "r²SCAN relaxation of the stack in our DFT code, 10 runs (370 atoms): 447 to 1,596 s each on 16 vCPUs (Intel Xeon)."]}